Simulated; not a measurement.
{"formula": "Mo3S3I", "space_group": "R-3", "property": "magnetic moments under pressure", "method": {"name": "r²SCAN, from cells of slightly less and more volume with the shape and atoms relaxed, at 0 K", "program": "dft", "known_error": "In our tests of r²SCAN on three strongly magnetic metals, the net moment's fall with pressure was within 12% of the measured one in two of them, but three times too small in YFe₂, and in 29 crystals whose d ln m/d ln V was 1 or more, another meta-GGA found no magnetic order in half, and typically differed by a factor of two in the rest."}, "notes": ["The values leave out spin–orbit coupling."], "caution": "Some of these results are doubtful; see the notes after them.", "values": {"log_moment_slope_with_log_volume": null, "hydrostatic_bulk_modulus_GPa": null}, "structure": {"cell": {"a": 9.816, "c": 10.514}, "sites": [["Mo", "18f", 0.0107, 0.1652, 0.3975], ["S", "18f", 0.0341, 0.392, 0.2616], ["I", "6c", 0, 0, 0.1775]], "relaxed_in": "r²SCAN", "starting_structure": "a calculated one from the Materials Cloud three-dimensional crystals database, as copied in the data set Massive Atomic Diversity"}, "ground_state": {"method": "r²SCAN", "program": "dft", "energy_above_hull_meV_per_atom": 14, "magnetic_order": "ferromagnetic", "kind_of_order_is_decided_in_this_method": false}, "notes_on_the_results": {"notes": ["Under pressure the stress doesn't follow the strain smoothly, as happens near a transition, so the numbers that follow may be far off, and don't count as results. With 2% less and more volume (steps of 0.02 in ln V), and the shape and atoms relaxed, in the same magnetic order, the pressure changes by +0.20 and −0.72 GPa, which is a bulk modulus of 23.0 GPa. Each 1% of volume changes a by 0.46% and c by 0.08%. The moments are lost when squeezed, so no slope is given. From the squeezed cell to the stretched one, the integral of the spin density's size is 0.000, 0.108 and 0.132 μB per atom.", "Its elastic constants didn't settle whether the structure is mechanically stable, and these results are for it with its symmetry kept.", "The remaining notes are on the crystal's structure and ground state.", "The magnetic order is undecided, since the lowest states are too close to rank with confidence. DFT often gives a metal weak moments that the real one lacks, so this one's may not be real."]}, "run_times": {"this_property": ["r²SCAN relaxation in a fixed cell, 9 runs (14 atoms, 320 k-points, spin-polarised): from 35 s (4 steps) to 2.1 min (6 steps) on 16 vCPUs (AMD EPYC), summing to 12 min."]}}